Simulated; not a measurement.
{"formula": "La3Pd3Ag", "space_group": "C2/m", "property": "orbital make-up of the electronic states", "method": {"name": "r²SCAN, with Löwdin's projections of the states", "program": "our DFT code", "known_error": "In our tests on 61 crystals, our DFT code and VASP agreed within 0.05 eV on a centre and 1 point on a share nine times in ten, but another choice of orbitals often changes a share by 10 to 60% of itself, and typically moves a centre by 0.1 eV, or by 0.3 for an early metal's d and 0.7 for a metal's p."}, "notes": ["Our DFT code projects the states on free atoms' orbitals, made orthogonal by Löwdin's method, and our own script averages over energy, so counts and shares are approximate.", "A shell's centre is the mean energy of the middle 80% of its filled states, over all its element's atoms, and its marks are the means around their 10% and 90% points. Its count includes its share of the bonds, so a formally empty shell has one too.", "Energies are from the Fermi level, and states are counted down to −12 eV, or −17 for La 5d. A shell may have gaps between its marks, so its centre is a mean and needn't be a level. Weight in a distant band can pull a mark far out, and the centre too.", "Densities of states are of both spins, and are converged to about 5%, except beside narrow peaks and in dips. Those at the Fermi level are averaged over about 0.1 eV, so beside a steep edge they take in its tail.", "The rest of the states lies in shells that aren't named, such as most elements' outer s, or in no orbital, as between the atoms. Most metals' empty p shells aren't projected on, so their neighbours' counts and shares take in part of that weight.", "The d shell of La is wide enough to take in part of the neighbours' states, so its weight in the filled states and at the Fermi level can be too high.", "The f shell of La is empty in the free atom, so its count is mixed in from other states, and its weight in the filled states and at the Fermi level depends much on the projection."], "structure": {"cell": {"a": 12.249, "b": 4.145, "c": 14.675, "beta": 111.39}, "sites": [["La", "4i", 0.026, 0, 0.3832], ["La", "4i", 0.1029, 0, 0.9239], ["La", "4i", 0.2315, 0, 0.2301], ["Pd", "4i", 0.3762, 0, 0.9226], ["Pd", "4i", 0.3825, 0, 0.4461], ["Pd", "4i", 0.4862, 0, 0.7726], ["Ag", "4i", 0.2701, 0, 0.5907]], "relaxed_in": "r²SCAN", "starting_structure": "a calculated one from the Alexandria database"}, "values": {"filled_shells": {"La 5d": {"electrons_per_atom": 2.1, "centre_eV": -2.12, "lower_mark_eV": -4.3, "upper_mark_eV": -0.2}, "La 4f": {"electrons_per_atom": 0.2, "centre_eV": -2.24, "lower_mark_eV": -4.1, "upper_mark_eV": -0.2}, "Pd 4d": {"electrons_per_atom": 9.3, "centre_eV": -3.27, "lower_mark_eV": -4.1, "upper_mark_eV": -2.3}, "Ag 4d": {"electrons_per_atom": 9.8, "centre_eV": -5.11, "lower_mark_eV": -5.5, "upper_mark_eV": -3.5}}, "states_at_the_fermi_level_per_eV_per_atom": 0.64, "mean_states_per_eV_per_atom_in_ranges_from_the_fermi_level": {"−1.5 to 0 eV": 0.46, "−0.3 to 0 eV": 0.67, "0 to 0.3 eV": 0.64, "0 to 1.5 eV": 1.02}, "shares_at_the_fermi_level_percent": {"La 5d": 62, "Pd 4d": 8, "La 4f": 6, "Ag 4d": 1, "the rest": 24}, "states_at_the_fermi_level_per_eV_per_atom_of_its_element": {"La 5d": 0.93, "La 4f": 0.083, "Pd 4d": 0.12, "Ag 4d": 0.038}}, "ground_state": {"method": "r²SCAN", "program": "our DFT code", "energy_above_hull_meV_per_atom": 46, "magnetic_order": "none"}, "notes_on_the_results": {"notes": ["Within 1.5 eV of the Fermi level the density of states, per eV and atom and averaged over about 0.1 eV, is highest (1.50) at +1.35 eV. Within 1.5 eV of the Fermi level it is lowest (0.32) at −0.85 eV."]}, "run_times": {"this_property": ["Our DFT code, r²SCAN single point with density of states (14 atoms, 9×9×9 k-mesh, 17×17×17 k-mesh for the density of states): 11 min on 16 vCPUs (Intel Xeon)."]}}